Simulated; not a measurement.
{"conductor": "CoSi2 (fluorite)", "boundary": "Σ3 (55-1)/(117)[1-10] asymmetric tilt boundary", "disorientation_deg": 60.0, "series": ["The resistance of grain boundaries in CoSi2 (fluorite): the misorientation of the (111) twin, on other planes through [1-10]", "The resistance of the Σ3 (55-1)/(117)[1-10] asymmetric tilt boundary in cubic conductors"], "method": "Landauer transmission at zero bias between two semi-infinite perfect crystals, from plane-wave PAW DFT in our DFT code, in r²SCAN, PBEsol and LAK (the meta-GGA of Lebeda, Aschebrock and Kümmel), all on one structure. The junction's potential comes from a slab of 221 atoms, with about 15 Å or more of each crystal, k-points that span 57 Å or more, Fermi–Dirac occupations at 300 K and no search for lower electronic states. Each crystal's potential comes from a bulk run of its own. The plane waves fade out smoothly around 510 eV in r²SCAN, 390 eV in PBEsol and 570 eV in LAK. The conductance per area, G, is averaged over the electrons' energies at 300 K, with the atoms at rest, and is summed over 435 inequivalent k-points in r²SCAN, which the program refined. With G₁ and G₂ the perfect crystals' ballistic conductances, the specific resistance is 1/G − (1/G₁ + 1/G₂)/2, a formula that takes the arriving electrons' directions to be randomised. 1 fΩ m² is 10⁻¹⁵ Ω m². In r²SCAN, PBEsol and LAK we left out the program's second self-consistent run, at 300 K and on refined k-points.", "structure_found_by": "The clean boundary is flat, ordered and at 0 K. 2,469 trials on interatomic potentials, ranked by the learned potential PET-MAD, proposed its forms, at the crystal's own composition. r²SCAN relaxed the best in a periodic bicrystal, whose boundaries are about 13 Å apart, and this is the lowest that ended soundly, or the simplest that ties with it. It was then set between two perfect crystals at r²SCAN's lattice, which were held at the offset of that bicrystal's grains, and r²SCAN relaxed the 25 Å between them again, in a slab with about 7 Å or more of each.", "tests": "On 15 ordered grain boundaries in 11 conductors, 25 Å of each crystal in the slab changed the resistance by at most 0.5%. Relaxing a region about 10 Å thicker around each of those boundaries changed its resistance by at most 2%. As a second code, SIESTA with TBtrans repeated 200 of our smaller ordered boundaries in PBEsol, on the same structures and by the same formula. Of those, 95 had a guest, and 183 were drawn at random. It gave no result on 2 more. Our DFT code's whole resistance differed from SIESTA's by a median 1.3%, and by at most 20%.", "lab_check": "We found no usable measurement of the resistance of a boundary or fault in such a compound. On elemental metals' clean boundaries this method missed its lab check, as in earlier studies, since real polycrystals resisted up to several times as much.", "doubts": ["Some of these results are doubtful; see the notes after them."], "results": {"r²SCAN": {"specific_resistance_fOhm_m2": 1.71, "conductance_per_fOhm_m2": 0.3376, "perfect_crystal's_ballistic_conductance_per_fOhm_m2": {"lower grain": 0.803, "upper grain": 0.794}, "percent_of_channels_reflected": {"lower grain": 57.9, "upper grain": 57.5}, "percent_that_must_reflect_for_want_of_a_channel_at_the_same_wavevector_of_this_cell": {"lower grain": 9.0, "upper grain": 8.0}, "program's_estimate_of_the_k_sum's_error_in_the_conductance_percent": 0.7}, "PBEsol": {"specific_resistance_fOhm_m2": 1.64, "conductance_per_fOhm_m2": 0.3478, "perfect_crystal's_ballistic_conductance_per_fOhm_m2": {"lower grain": 0.809, "upper grain": 0.804}, "percent_of_channels_reflected": {"lower grain": 57.0, "upper grain": 56.7}, "percent_that_must_reflect_for_want_of_a_channel_at_the_same_wavevector_of_this_cell": {"lower grain": 9.0, "upper grain": 9.0}, "program's_estimate_of_the_k_sum's_error_in_the_conductance_percent": 0.7}, "LAK": {"specific_resistance_fOhm_m2": 1.8, "conductance_per_fOhm_m2": 0.3259, "perfect_crystal's_ballistic_conductance_per_fOhm_m2": {"lower grain": 0.797, "upper grain": 0.784}, "percent_of_channels_reflected": {"lower grain": 59.1, "upper grain": 58.4}, "percent_that_must_reflect_for_want_of_a_channel_at_the_same_wavevector_of_this_cell": {"lower grain": 9.0, "upper grain": 8.0}, "program's_estimate_of_the_k_sum's_error_in_the_conductance_percent": 0.7}}, "range_across_methods_as_percent_of_their_mean": 9.8, "resistivity_that_one_such_boundary_across_a_line_every_10_nm_would_add_uOhm_cm": {"r²SCAN": 17.1, "PBEsol": 16.4, "LAK": 18.0}, "copper_calculated_likewise": {"boundary": "Σ5 (210)[001] symmetric tilt boundary", "specific_resistance_fOhm_m2": {"r²SCAN": 0.142, "PBEsol": 0.14, "LAK": 0.146}, "this_boundary's_over_that": {"r²SCAN": 12, "PBEsol": 12, "LAK": 12}}, "the_boundary": {"about": "In r²SCAN, for the clean boundary in the periodic bicrystal. A bond joins unlike atoms within 2.88 Å. An atom is disturbed if its neighbours lie, as a root mean square, over a tenth of the shortest bond from their places in either grain. The grains are distorted even in their middles, so the bicrystal's two boundaries interact. ", "lattice_constants_A": [5.316, 5.316, 5.316], "energy_J_m2": 1.213, "excess_volume_A3_per_A2": 0.23, "repeat's_area_A2": 50.4, "the_boundary's_plane_is": "no mirror or glide plane", "disturbed_atoms_per_nm2": 53.5, "net_bonds_missing_per_nm2": 4.0, "shortest_distances_A": {"bicrystal": {"Co–Co": 2.48, "Co–Si": 2.14, "Si–Si": 2.49}, "bulk": {"Co–Co": 3.76, "Co–Si": 2.3, "Si–Si": 2.66}}}, "its_electrons": {"method": "r²SCAN", "percent_reflected_at_0.15_eV_below_the_Fermi_level_at_it_and_0.15_eV_above": [56, 58, 58], "least_and_most_Bader_charge_e": {"between_the_crystals": {"Co": [-1.23, -0.67], "Si": [0.22, 0.66]}, "in_the_lower_crystal": {"Si": 0.58, "Co": -1.16}}}, "structure": {"repeat_in_the_plane_A": [[3.7587, 0.0, 0.0], [1.8793, 13.4211, 0.0]], "lower_crystal": {"fills_the_heights_below_A": 0.145, "vectors_A": [[-3.7587, 0.0, 0.0], [-1.8793, -13.4211, 0.0], [0.0, 5.2632, 0.7443]], "atoms_A": [["Co", 0.0, 0.0, 6.193], ["Si", 0.0, -1.579, 7.868], ["Si", 0.0, -4.737, 11.217]]}, "atoms_between_A": [["Co", 3.759, 11.578, 0.234], ["Si", 1.879, 12.895, 0.422], ["Si", 3.759, 2.103, 0.799], ["Co", 1.879, 3.423, 0.981], ["Si", 3.759, 4.735, 1.169], ["Si", 3.759, 7.37, 1.543], ["Co", 1.879, 8.683, 1.727], ["Si", 3.759, 9.999, 1.914], ["Si", 3.759, 12.63, 2.283], ["Co", 3.759, 0.522, 2.47], ["Si", 1.879, 1.843, 2.653], ["Si", 1.879, 4.479, 3.025], ["Co", 3.759, 5.792, 3.216], ["Si", 1.879, 7.108, 3.407], ["Si", 1.879, 9.731, 3.776], ["Co", 3.759, 11.051, 3.957], ["Si", 1.879, 12.367, 4.145], ["Si", 3.759, 1.586, 4.508], ["Co", 1.879, 2.904, 4.693], ["Si", 3.759, 4.216, 4.897], ["Si", 3.759, 6.836, 5.272], ["Co", 1.879, 8.15, 5.459], ["Si", 3.759, 9.47, 5.628], ["Si", 3.759, 12.111, 6.0], ["Co", 0.0, 0.008, 6.188], ["Si", 1.879, 1.324, 6.364], ["Si", 1.879, 3.959, 6.738], ["Co", 3.759, 5.259, 6.961], ["Si", 1.879, 6.572, 7.134], ["Si", 1.879, 9.19, 7.504], ["Co", 3.759, 10.526, 7.67], ["Si", 1.879, 11.854, 7.855], ["Si", 3.759, 1.081, 8.219], ["Co", 1.879, 2.393, 8.396], ["Si", 3.759, 3.698, 8.667], ["Si", 3.759, 6.268, 9.018], ["Co", 1.879, 7.577, 9.208], ["Si", 3.759, 8.944, 9.299], ["Si", 3.759, 11.61, 9.687], ["Co", 1.879, 12.941, 9.919], ["Si", 1.879, 0.859, 10.088], ["Si", 1.879, 3.424, 10.457], ["Co", 3.759, 4.735, 10.763], ["Si", 1.879, 6.069, 10.964], ["Si", 1.879, 8.678, 11.109], ["Co", 3.759, 9.985, 11.34], ["Si", 1.879, 11.349, 11.449], ["Si", 3.759, 0.579, 11.912], ["Co", 1.879, 1.897, 12.135], ["Si", 3.759, 5.76, 12.719], ["Si", 3.759, 8.385, 12.818], ["Si", 3.759, 3.209, 12.864], ["Co", 1.879, 9.871, 13.2], ["Co", 1.879, 7.115, 13.238], ["Si", 1.879, 0.564, 13.813], ["Si", 1.879, 12.09, 14.013], ["Co", 1.879, 2.78, 14.461], ["Si", 3.759, 10.31, 14.555], ["Si", 3.759, 6.724, 15.046], ["Si", 1.879, 8.536, 15.049], ["Co", 3.759, 12.426, 15.299], ["Si", 1.879, 4.747, 15.508], ["Si", 3.759, 2.968, 15.794], ["Si", 1.879, 1.199, 16.229], ["Co", 3.759, 8.74, 16.24], ["Co", 3.759, 5.154, 16.691], ["Si", 1.879, 12.725, 16.663], ["Si", 3.759, 10.898, 17.079], ["Co", 3.759, 1.435, 17.522], ["Si", 1.879, 9.047, 17.533], ["Si", 3.759, 7.167, 17.872], ["Si", 1.879, 5.372, 18.09], ["Co", 1.879, 11.173, 18.357], ["Si", 3.759, 3.555, 18.431], ["Si", 1.879, 1.693, 18.847], ["Co", 1.879, 7.436, 19.142], ["Si", 1.879, 13.299, 19.242], ["Si", 3.759, 11.437, 19.659], ["Co", 1.879, 3.804, 19.759], ["Si", 1.879, 9.579, 20.046], ["Si", 3.759, 7.739, 20.426], ["Co", 1.879, 0.132, 20.548], ["Si", 1.879, 5.864, 20.79], ["Si", 3.759, 4.055, 21.091], ["Co", 3.759, 9.856, 21.334], ["Si", 1.879, 2.238, 21.472], ["Si", 3.759, 0.391, 21.854], ["Co", 3.759, 6.146, 22.079], ["Si", 3.759, 11.973, 22.237], ["Si", 1.879, 10.119, 22.631], ["Co", 3.759, 2.491, 22.786], ["Si", 3.759, 8.266, 23.001], ["Si", 1.879, 6.427, 23.375], ["Co", 1.879, 12.236, 23.534], ["Si", 3.759, 4.578, 23.748], ["Si", 1.879, 2.748, 24.097], ["Co", 1.879, 8.536, 24.293], ["Si", 3.759, 0.915, 24.473], ["Si", 3.759, 12.486, 24.843], ["Co", 1.879, 4.847, 25.042], ["Si", 1.879, 10.649, 25.207]], "upper_crystal": {"fills_the_heights_above_A": 25.407, "vectors_A": [[3.7587, 0.0, 0.0], [-1.8793, 13.4211, 0.0], [0.0, -3.6842, 0.7443]], "atoms_A": [["Co", 0.0, 1.43, 17.592], ["Si", 0.0, -0.149, 19.266], ["Si", 0.0, -3.307, 22.616]]}}, "notes_on_the_results": {"doubts": ["The bicrystal in which it was searched was distorted even in its grains' middles, so thicker grains may have another form.", "In the transmission's longer slab r²SCAN leaves a force of 0.11 eV/Å on a relaxed atom."]}, "run_times": ["r²SCAN relaxation between two leads, in our DFT code (157 atoms): 166 s on 32 vCPUs (AMD EPYC).", "r²SCAN transmission in our DFT code (221 atoms): 5,824 s on 32 vCPUs (AMD EPYC 9755).", "PBEsol transmission in our DFT code (221 atoms): 4,662 s on 32 vCPUs (Intel Xeon).", "LAK transmission in our DFT code (221 atoms): 6,090 s on 32 vCPUs (AMD EPYC 9755)."]}